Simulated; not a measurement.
{"formula": "GaAl3P4", "space_group": "P-43m", "property": "point defect", "of": {"defect": "P vacancy"}, "method": {"name": "HSE06 supercell at one k-point, with the atoms relaxed from where r²SCAN left them after a search in PBEsol, and corrected for its size, with r²SCAN's changes of energy in a larger supercell of 96 atoms", "program": "VASP 6.6.1, with our DFT code for the band gap and the permittivities, and pydefect 0.10.1 for the correction", "known_error": "Seven anion vacancies' levels were 0.5 eV from measured ones on average; those tests had no larger supercell and no relaxation in the hybrid."}, "notes": ["The remaining notes are on the crystal's structure and ground state.", "The gap in r²SCAN is typically 20 to 30% too narrow, by our tests."], "structure": {"cell": {"a": 5.474}, "sites": [["Ga", "1a", 0, 0, 0], ["Al", "3c", 0, 0.5, 0.5], ["P", "4e", 0.2502, 0.2502, 0.2502]], "relaxed_in": "r²SCAN", "starting_structure": "an ordered model of a disordered alloy, made by putting other elements into a structure from the Materials Project or the Crystallography Open Database and relaxing it with the learned potential PET-OMat"}, "values": {"host_band_gap_eV": 2.31, "stable_charges": [3, 1, -1], "further_charges_may_be_stable": true, "transition_levels": [{"charges": "+3/+1", "above_valence_band_eV": 0.45, "below_conduction_band_eV": 1.86}, {"charges": "+1/-1", "above_valence_band_eV": 1.58, "below_conduction_band_eV": 0.74}]}, "ground_state": {"method": "r²SCAN", "program": "our DFT code", "energy_above_hull_meV_per_atom": 3, "magnetic_order": "none"}, "notes_on_the_results": {"notes": ["Charges from +3 to −3 were calculated, in a supercell of 48 atoms whose images lie 9.5 Å apart. There, at one mean-value k-point, away from Γ, VASP relaxed 19 defect structures with PBEsol, and then, with r²SCAN, the best at each charge that the defect held. A relaxation stops, often at its first step in the second functional, once it is predicted to gain under 4 meV more in the first or 8 meV in the second, and that gain is counted. One that runs out of steps may have up to 50 meV left. The size correction (after Kumagai and Oba) uses a static permittivity of 10.0.", "VASP then relaxed the perfect cell and seven of the defect's structures in HSE06, on the same lattice. The perfect cell's atoms hardly moved. The valence-band top is the perfect cell's highest level, moved by r²SCAN's step from its k-point to the true top, and the gap of 2.3 eV is HSE06's by our DFT code.", "With r²SCAN, VASP also relaxed the states that are stable or nearly so in a larger supercell, of 96 atoms whose images lie 13.4 Å apart, and corrected them likewise. That changed their energies by −0.02 eV at +3, −0.04 eV at +2, −0.06 eV at +1, −0.05 eV at 0, 0.00 eV at −1 and −0.05 eV at −2. HSE06 wasn't run in that cell, and its energies at those charges are given the same changes.", "As the Fermi level rises through the gap, the defect's charge goes from +3 to +1, then −1. (+3/+1) lies 0.45 eV above the valence-band top and 1.86 eV below the conduction-band bottom. It takes more than one electron at once, but there the charge +2 lies 0.08 eV higher, so near that a negative U isn't shown. (+1/−1) lies 1.58 eV above the valence-band top and 0.74 eV below the conduction-band bottom. It takes more than one electron at once, but there the charge 0 lies 0.04 eV higher, so near that a negative U isn't shown.", "Counting from the valence-band top, the study from r²SCAN's energies, in the same gap, has (+3/+1) at 0.40 eV; (+1/0) at 1.55 eV; (0/−1) at 1.62 eV.", "At a charge of +3, its nearest Ga (at first 2.37 Å away) moves about 0.55 Å outwards, and its 3 nearest Al (at first 2.37 Å away) move about 0.55 Å outwards. At a charge of +1, its nearest Ga (at first 2.37 Å away) moves about 0.1 Å outwards, and its 3 nearest Al (at first 2.37 Å away) move about 0.1 Å inwards. At a charge of −1, its nearest Ga (at first 2.37 Å away) moves about 0.35 Å inwards, and its 3 nearest Al (at first 2.37 Å away) move about 0.3 Å inwards.", "At a charge of −3 it can rearrange, but the best such structure that was found misses being stable by 0.80 eV where it comes nearest: its nearest Ga (at first 2.37 Å away) moves about 0.55 Å inwards, and its 3 nearest Al (at first 2.37 Å away) move by 0.4 to 0.7 Å inwards.", "The defect's own relaxation in HSE06 gained 0.01 eV at +3, 0.00 eV at +2, 0.02 eV at +1, 0.01 eV at 0, 0.01 eV at −1, 0.01 eV at −2 and 0.02 eV at −3.", "The following capture's numbers are only for information, and aren't settled, since one of its two states isn't counted as stable. At a charge of −1 the defect can capture a hole from the valence-band top, which frees 1.54 eV. The atoms then move, by 3.7 amu^½ Å in mass-weighted distance, and give 0.52 eV to phonons, so the emission peaks at 1.02 eV. Of that relaxation, 0.05 eV is the correction for the cell's size, mostly for the ions' polarisation beyond it. The motion and its forces are only those within the cell. By the forces that set off that motion, the phonons' mean energy is 29 meV, and so the Huang–Rhys factor is 18. That makes the band 0.29 eV wide at half its height in the cold, and 0.41 eV at 300 K. The two states' parabolas cross 0.50 eV up, which is the classical barrier to capture without light. Any error in HSE06's gap passes into these energies. This capture is at the level (0/−1), 1.54 eV above the valence-band top and 0.78 eV below the conduction-band bottom. That isn't among the levels above, since the state at a charge of 0 misses being stable by 0.04 eV where it comes nearest. In that state, with one unpaired electron and 46% of the atoms' spin on one Ga and two Al, its nearest Ga (at first 2.37 Å away) moves about 0.25 Å inwards, and its 3 nearest Al (at first 2.37 Å away) move about 0.2 Å inwards."]}, "run_times": {"this_property": ["Our DFT code, r²SCAN single point (8 atoms, 54 k-points): 3 s on 4 vCPUs (AMD EPYC 9R45).", "Our DFT code, HSE06 single point with band energies (8 atoms, 54 k-points, bands at 1 k-point): 11 s on 16 vCPUs (AMD EPYC).", "Our DFT code, r²SCAN single point with band energies (8 atoms, 108 k-points, bands at 4 k-points): 4 s on 4 vCPUs (AMD EPYC).", "Our DFT code, r²SCAN DFPT Γ-point phonons, permittivity and Born charges with their ground state (8 atoms, 5×5×5 k-mesh, 5×5×5 k-mesh for the density and further k-points of its own for the field's response): 39 s on 4 vCPUs (Intel Xeon 6975P-C).", "pydefect, finite-size charge corrections, 34 runs: 1 to 3 s each on 4 vCPUs, summing to 71 s.", "Its runs, timed or not, include those on the perfect crystal, and the semilocal search for the defect's structures."]}}